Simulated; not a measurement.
{"formula": "CuAl3Se5", "space_group": "P1", "property": "electric field gradients and quadrupole couplings", "method": {"name": "r²SCAN", "program": "dft", "known_error": "In our tests on 74 crystals, 83 quadrupole couplings of various elements lay typically 10% from the measured ones, and within 25% four times in five, though small ones can be far off."}, "notes": ["The gradients are for atoms at rest. Vzz is the tensor's principal value of largest size. A coupling is the size of eQVzz/h, for the isotope's tabulated quadrupole moment Q (Stone, IAEA, INDC(NDS)-0833, 2021). A site's number counts its element's sites in the structure's order.", "The remaining notes are on the crystal's structure and ground state.", "r²SCAN puts Cu's and Ag's filled d levels too high, so such a compound's gap is typically 0.6 to 1.1 eV too narrow, and can close."], "caution": "Some of these results are doubtful; see the notes after them.", "values": {"sites": {"Cu": {"Vzz_1e21_V_per_m2": 2.43, "asymmetry": 0.53, "Vzz_axis": "at 69° to its shortest bond (to Se)", "isotope": "63Cu", "quadrupole_coupling_size_MHz": 12.9, "highest_NQR_line_MHz": 6.77}, "Al1": {"Vzz_1e21_V_per_m2": -1.83, "asymmetry": 0.85, "isotope": "27Al", "quadrupole_coupling_size_MHz": 6.47, "highest_NQR_line_MHz": 1.75}, "Al2": {"Vzz_1e21_V_per_m2": 1.5, "asymmetry": 0.91, "isotope": "27Al", "quadrupole_coupling_size_MHz": 5.33, "highest_NQR_line_MHz": 1.43}, "Al3": {"Vzz_1e21_V_per_m2": 1.68, "asymmetry": 0.91, "isotope": "27Al", "quadrupole_coupling_size_MHz": 5.97, "highest_NQR_line_MHz": 1.6}, "Se1": {"Vzz_1e21_V_per_m2": -9.38, "asymmetry": 0.11}, "Se2": {"Vzz_1e21_V_per_m2": -16.8, "asymmetry": 0.49}, "Se3": {"Vzz_1e21_V_per_m2": -15.7, "asymmetry": 0.58}, "Se4": {"Vzz_1e21_V_per_m2": -16.9, "asymmetry": 0.05}, "Se5": {"Vzz_1e21_V_per_m2": -16.0, "asymmetry": 0.64}}}, "structure": {"cell": {"a": 5.534, "b": 6.728, "c": 6.799, "alpha": 79.7, "beta": 65.99, "gamma": 65.78}, "sites": [["Cu", "1a", 0, 0, 0], ["Al", "1a", 0.2342, 0.2025, 0.4084], ["Al", "1a", 0.6225, 0.5901, 0.1995], ["Al", "1a", 0.7956, 0.8021, 0.6193], ["Se", "1a", 0.1613, 0.9018, 0.3084], ["Se", "1a", 0.3631, 0.1087, 0.713], ["Se", "1a", 0.5522, 0.3072, 0.0952], ["Se", "1a", 0.7592, 0.4923, 0.5127], ["Se", "1a", 0.97, 0.6861, 0.9027]], "relaxed_in": "r²SCAN", "starting_structure": "a guess, made by putting other elements into another crystal's structure, and relaxing or resizing it with learned potentials"}, "ground_state": {"method": "r²SCAN", "program": "dft", "energy_above_hull_meV_per_atom": 2, "magnetic_order": "none"}, "notes_on_the_results": {"notes": ["By Löwdin's projections, Cu's d orbitals hold 9.85 electrons, and dxy + dx²−y² − (dxz + dyz)/2 − dz² is 0.00, with z along the axis of Vzz. These counts move charge from anions to cations, so they compare only between sites with like neighbours, and to about 0.03 electron. A positive imbalance makes Vzz more positive, but uneven p orbitals, which aren't counted, often outweigh it.", "Where the asymmetry is near 1, Vzz's sign and axis say little."]}, "run_times": {"this_property": ["r²SCAN single point with electric field gradients (9 atoms, 210 k-points): 13 s on 16 vCPUs (AMD EPYC).", "r²SCAN single point (9 atoms, 210 k-points): 20 s on 16 vCPUs (AMD EPYC).", "Together these used 8.8 vCPU-minutes."]}}